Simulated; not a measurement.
{"material": "Ce(111) on CaF₂(111) (fluorite structure)", "family": "metal films on oxides and halides", "design": {"metal": "Ce(111)", "substrate": "CaF2(111)"}, "method": "The DFT code. r²SCAN+rVV10 with PAW at 450 eV, with spin where the film is Fe, Co, Ni or Cr. A film of four planes (six for Ga, Sb and Bi) is strained to share a cell with the ceramic's slab, usually of up to 140 atoms. PET-MAD picks the best of 16 placings, and DFT relaxes the ceramic's upper half and the film's two nearest planes, with the rest of the film rigid. Barriers use the bulk's HSE06 band edges. Each material's crystal, surface energy and band edges were calculated once beforehand, and aren't among a design's timed runs.", "check_against_measurements": {"summary": "The work of adhesion was compared with published wetting, mostly read at second hand (Harding 1970, Ogino 1973, Li 1992, Gladkikh 2015, and others). Nearly all is of liquid drops, whose works were divided by 0.78, the median ratio of the liquids' measured tensions to the calculated surface energies. On 46 pairs, changes were 0.73 J/m² off, against 0.84 for predicting none, but changes of substrate alone were no better than predicting none, and Fe, Co and Ni on silica came out about 1 J/m² too low. So the least change is supported only for a change of metal. A single contact angle, fitted to all pairs, does better, at 0.60. Pairs that reacted in the laboratory were left out, though some are allowed here, such as Ti on MgO. The angle was not scored, and the height and the barrier are unchecked. Three pairs that were found later, on Y₂O₃ and BaTiO₃, were missed by 0.4 to 0.6 J/m², and leave those figures nearly as they are. Only 16 of the listed crystals were compared, so the rest are unchecked, as are films of Sb, Bi and compounds.", "properties": {"work of adhesion": {"bar": "missed, with an error in a change of 0.73 J/m² where at most 0.45 was allowed, and 73% of signs right where 80% were needed", "least_change_taken_as_resolved": "0.8 J/m²"}}, "failed": {"a work of adhesion's change between two substrates": "an error in a change of 0.68 J/m², against a bar of 0.45 and 0.60 for predicting no change"}}, "no_result": "A structure did not settle.", "run_times": ["search of a film's placings with PET-MAD (133 atoms): 147 s on 16 vCPUs (AMD EPYC).", "r²SCAN+rVV10 relaxation of a slab, 8 runs (52 to 133 atoms): 4,113 to 6,206 s each on 16 vCPUs (AMD EPYC).", "r²SCAN+rVV10 relaxation of a slab (81 atoms): 86 s on 16 vCPUs (Intel Xeon)."]}